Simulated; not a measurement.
{"formula": "AgMnZrS4", "space_group": "Imma", "property": "orbital make-up of the electronic states", "method": {"name": "r²SCAN, with Löwdin's projections of the states", "program": "our DFT code", "known_error": "In our tests on 61 crystals, our DFT code and VASP agreed within 0.05 eV on a centre and 1 point on a share nine times in ten, but another choice of orbitals often changes a share by 10 to 60% of itself, and typically moves a centre by 0.1 eV, or by 0.3 for an early metal's d and 0.7 for a metal's p."}, "notes": ["Our DFT code projects the states on free atoms' orbitals, made orthogonal by Löwdin's method, and our own script averages over energy, so counts and shares are approximate.", "A shell's centre is the mean energy of the middle 80% of its filled states, over all its element's atoms, and its marks are the means around their 10% and 90% points. Its count includes its share of the bonds, so a formally empty shell has one too.", "Energies are from the valence-band top, and states are counted down to −12 eV, or −17 for Zr 4d and S 3p. A shell may have gaps between its marks, so its centre is a mean and needn't be a level. Weight in a distant band can pull a mark far out, and the centre too.", "The shares of the highest filled and the lowest empty state are means over any states that are degenerate with them. Those within 0.3 eV can differ, since a flatter band nearby can outweigh that state.", "The rest of the states lies in shells that aren't named, such as most elements' outer s, or in no orbital, as between the atoms. Most metals' empty p shells aren't projected on, so their neighbours' counts and shares take in part of that weight.", "The remaining notes are on the crystal's structure and ground state.", "r²SCAN can choose the wrong magnetic order, or give one to a crystal that really has none."], "caution": "The crystal's structure or ground state is in some doubt; see the notes after the results.", "values": {"filled_shells": {"Ag 4d": {"electrons_per_atom": 9.7, "centre_eV": -3.45, "lower_mark_eV": -4.8, "upper_mark_eV": -1.5}, "Mn 3d": {"electrons_per_atom": 5.2, "centre_eV": -3.33, "lower_mark_eV": -4.8, "upper_mark_eV": -1.4}, "Zr 4d": {"electrons_per_atom": 2.5, "centre_eV": null, "lower_mark_eV": null, "upper_mark_eV": -1.4}, "S 3p": {"electrons_per_atom": 4.8, "centre_eV": -3.09, "lower_mark_eV": -5.0, "upper_mark_eV": -1.0}}, "shares_within_0.3_eV_of_the_valence_band_top_percent": {"S 3p": 66, "Mn 3d": 15, "Ag 4d": 11, "Zr 4d": 4, "the rest": 4}, "shares_within_0.3_eV_of_the_conduction_band_bottom_percent": {"S 3p": 48, "Mn 3d": 29, "Zr 4d": 15, "Ag 4d": 3, "the rest": 6}, "shares_of_the_highest_filled_state_percent": {"S 3p": 69, "Mn 3d": 17, "Ag 4d": 11, "the rest": 3}, "shares_of_the_lowest_empty_state_percent": {"S 3p": 38, "Mn 3d": 27, "Zr 4d": 27, "Ag 4d": 4, "the rest": 4}}, "structure": {"cell": {"a": 7.194, "b": 7.398, "c": 11.075}, "sites": [["Ag", "4e", 0, 0.25, 0.6454], ["Mn", "4c", 0.25, 0.25, 0.25], ["Zr", "4a", 0, 0, 0], ["S", "8h", 0, 0.0352, 0.2368], ["S", "8i", 0.2416, 0.25, 0.0063]], "relaxed_in": "r²SCAN", "starting_structure": "a calculated one from the Alexandria database"}, "ground_state": {"method": "r²SCAN", "program": "our DFT code", "energy_above_hull_meV_per_atom": 18, "magnetic_order": "antiferromagnetic"}, "notes_on_the_results": {"notes": ["Part of Zr 4d lies far down, among the s bands, which pull its lower mark down to −10.7 eV, and can pull its centre too, which comes out at −3.84 eV, so neither is given as a value.", "The remaining notes are on the crystal's structure and ground state.", "Calculated moments can open a gap as narrow as this crystal's in one that is really a metal, as r²SCAN's do in TaSe₂, though a real gap may also be wider."]}, "run_times": {"this_property": ["Our DFT code, r²SCAN single point with density of states (14 atoms, 6×6×6 k-mesh, 10×10×10 k-mesh for the density of states, spin-polarised): 1.8 min on 16 vCPUs (AMD EPYC)."]}}